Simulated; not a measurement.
{"formula": "AgIn5S8", "space_group": "F-43m", "property": "point defect", "of": {"defect": "In vacancy", "site": ["In", "4c", 0.25, 0.25, 0.25]}, "method": {"name": "r²SCAN supercell at one k-point, searched from several starting structures in PBEsol, corrected for its size, and set against HSE06's band edges", "program": "VASP 6.6.1, with our DFT code for the band edges and the permittivity, and pydefect 0.10.1 for the correction"}, "notes": ["The remaining notes are on the crystal's structure and ground state.", "r²SCAN puts Cu's and Ag's filled d levels too high, so such a compound's gap is typically 0.6 to 1.1 eV too narrow, and can close."], "caution": "Some of these results are doubtful; see the notes after them.", "values": {"host_band_gap_eV": 0.95, "stable_charges": [1, -3], "further_charges_may_be_stable": true, "transition_levels": [{"charges": "+1/-3", "above_valence_band_eV": 0.65, "below_conduction_band_eV": 0.29}], "formation_energy_with_fermi_level_at_valence_band_top_eV": {"+1": 1.37, "0": 2.21, "-1": 3.47, "-2": 3.59, "-3": 3.98}, "formation_energy_with_fermi_level_in_mid_gap_eV": 1.84, "growth_for_these_energies": {"favours_the_defect": "most", "chemical_potentials_from_elements_at_0_K_eV": {"In": -1.96}, "in_equilibrium_with": ["elemental S", "solid AgInS₂ from the Materials Project"]}, "opposite_growth": {"chemical_potentials_from_elements_at_0_K_eV": {"In": -0.36}, "in_equilibrium_with": ["elemental Ag", "solid InS from the Materials Project"], "adds_to_formation_energy_eV": 1.6}}, "structure": {"cell": {"a": 10.882}, "sites": [["Ag", "4a", 0, 0, 0], ["In", "4c", 0.25, 0.25, 0.25], ["In", "16e", 0.6309, 0.6309, 0.6309], ["S", "16e", 0.3839, 0.3839, 0.3839], ["S", "16e", 0.8676, 0.8676, 0.8676]], "relaxed_in": "r²SCAN", "starting_structure": "a calculated one from the Materials Project"}, "ground_state": {"method": "r²SCAN", "program": "our DFT code", "energy_above_hull_meV_per_atom": 0, "magnetic_order": "none"}, "notes_on_the_results": {"notes": ["Charges from +1 to −3 were calculated, in a supercell of 56 atoms whose images lie 10.9 Å apart. There, at one mean-value k-point, away from Γ, VASP relaxed 19 defect structures with PBEsol, and then, with r²SCAN, the best at each charge that the defect held. A relaxation stops, often at its first step in the second functional, once it is predicted to gain under 4 meV more in the first or 8 meV in the second, and that gain is counted. One that runs out of steps may have up to 50 meV left. The size correction (after Kumagai and Oba) uses a static permittivity of 12.8, from our DFT code's perturbation theory with r²SCAN. That functional gives this crystal a direct gap of only 0.51 eV, so the permittivity is a rough one, from a coarse k-mesh that avoids the points of high symmetry. Of two sites it is on the one that is lowest at a charge of −3, by 2.13 eV in PBEsol. Its other charges were started only there, and on another site its levels may differ.", "Aligned by the mean electrostatic potential, HSE06's valence-band top lies 0.45 eV below r²SCAN's, and its conduction-band bottom 0.08 eV above r²SCAN's, whose gap is 0.43 eV with the supercell's settings. Unless it is said below, a deep level stays put while those edges move, so its depth changes by that edge's shift.", "The level (+1/−3) takes more than one electron at once (negative U), and there the charge 0 lies 0.19 eV higher, −1 lies 0.80 eV higher and −2 lies 0.27 eV higher.", "At a charge of −3, its 4 nearest S (at first 2.52 Å away) move about 0.1 Å outwards. At a charge of +1, one S atom nearby moves 3.3 Å, into the empty site, and then has 2 S at 2.16 Å.", "At a charge of −1 it or the atoms near it can rearrange, but the best such structure that was found misses being stable by 0.80 eV where it comes nearest: one S atom nearby moves 2.9 Å, into the empty site, and then has 1 S at 1.98 Å.", "The following capture's numbers are only for information, and aren't settled, since its level may in truth be shallow. At a charge of −2 the defect can capture an electron from the conduction-band bottom, which frees 0.56 eV. The atoms then move, by 0.9 amu^½ Å in mass-weighted distance, and give 0.15 eV to phonons, so the emission peaks at 0.41 eV. Of that relaxation, 0.12 eV is the correction for the cell's size, mostly for the ions' polarisation beyond it. The motion and its forces are only those within the cell. They relax too little within the cell for the phonons' energy to be told from noise, but by a classical estimate the band is 0.21 eV wide at half its height at 300 K. As it came, that energy is 27 meV, for a Huang–Rhys factor of 5.7, which is only for information. The two states' parabolas cross 0.27 eV up, which is the classical barrier to capture without light. Any error in HSE06's gap passes into these energies. This capture is at the level (−2/−3), 0.39 eV above the valence-band top and 0.56 eV below the conduction-band bottom. That isn't among the levels above, since the state at a charge of −2 misses being stable by 0.27 eV where it comes nearest. In that state, with one unpaired electron, its 4 nearest S (at first 2.52 Å away) move about 0.1 Å outwards.", "At a charge of −1 or above, the vacancy's holes can bond the anions around it in many ways. So further starting structures brought those anions together, or moved one towards the empty site. The most promising new structures, if any, were also relaxed in r²SCAN, and count where it finds them clearly lower. A still lower one isn't ruled out. That near the conduction-band bottom, and at so high a charge, (+1/−3) may not lie in the gap at all, given the error of the correction for the cell's size. Not every starting structure settled in the search for a distortion that traps an electron at a charge of +1, so a lower state at a charge of 0 may have been missed.", "With the Fermi level at the valence-band top, S on In's site and a distant vacancy of S together cost 1.0 eV less, so there this vacancy may turn into such a pair.", "The size correction reaches 1.6 eV, so the energy at a charge of −3 is less sure. Only the nearest neighbours are listed, so longer bonds may be left out.", "The remaining notes are on the crystal's structure and ground state.", "Learned potentials relaxed some other structures of this formula and put them higher, and DFT didn't calculate them, so one may still be lower."], "on_the_method": {"known_error": "This sort of defect wasn't checked systematically, but donors' levels deeper than 0.1 eV were 0.4 eV from measured ones on average, and anion vacancies' 0.6 eV; formation energies were 0.5 eV off for Schottky and Frenkel pairs, nearly all in halides, and a like calculation of neutral oxygen vacancies was 0.8 eV off."}}, "run_times": {"this_property": ["Our DFT code, r²SCAN single point (14 atoms, 3×3×3 k-mesh): 5 s on 4 vCPUs (AMD EPYC 9R45).", "Our DFT code, HSE06 single point with band energies (14 atoms, 4×4×4 k-mesh, bands at 1 k-point): 77 s on 16 vCPUs (Intel Xeon).", "Our DFT code, HSE06 single point (14 atoms, 4×4×4 k-mesh): 43 s on 16 vCPUs (Intel Xeon).", "Our DFT code, r²SCAN single point with band energies (14 atoms, 4×4×4 k-mesh, bands at 4 k-points): 20 s on 4 vCPUs (Intel Xeon).", "Our DFT code, r²SCAN DFPT permittivity and Born charges with their ground state (14 atoms, 3×3×3 k-mesh): 5.4 min on 4 vCPUs (Intel Xeon).", "Our DFT code, r²SCAN DFPT Γ-point phonons with their ground state (14 atoms, 3×3×3 k-mesh): 10 min on 16 vCPUs (Intel Xeon).", "pydefect, finite-size charge corrections, 26 runs: 2 s each on 4 vCPUs, summing to 52 s.", "Its runs, timed or not, include those on the perfect crystal, and any on an element, but not those behind its hull of competing phases."]}}